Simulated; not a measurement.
{"formula": "Sc3Ag2Zn", "space_group": "P-3m1", "property": "relaxed structure and formation energy", "method": {"name": "r²SCAN", "program": "dft", "known_error": "On alloys and other crystals with few anions or none in our tests, it missed measured formation enthalpies by 0.05 eV per atom and volumes by 1.5% on average. Its competing phases and elements may have used any of our builds. Put on one zero, their energies agreed within 0.13 meV per atom in nine of ten, but about one magnetic run in fifty ended in another state."}, "notes": ["A learned potential took the relaxation's first steps, and DFT finished it. No distortion of lower symmetry was looked for, except any that an order of spins or orbitals brings, so the crystal may be unstable against one.", "The hull is built from a list of measured and predicted phases of these elements, in the same method. Most of those were relaxed by a learned potential and then loosely by DFT, which in a few left the potential's cell as it was.", "In our tests the cohesive energies of 22 transition metals missed by 0.4 eV per atom on average, and a compound carries its elements' errors in proportion.", "The states at the Fermi level are averaged over about 0.1 eV.", "A label such as Sc1 counts that element's sites, in the structure's order.", "The formation energy is relative to hcp Sc (ferromagnetic in r²SCAN, unlike the real metal; the moments lower that metal by about 40 meV per Sc atom), fcc Ag and hcp Zn."], "values": {"formation_energy_eV_per_atom": -0.307, "energy_above_hull_meV_per_atom": 7, "cohesive_energy_eV_per_atom": 3.52, "band_gap_eV": 0.0, "states_at_fermi_level_per_eV_per_atom": 0.66, "unenhanced_sommerfeld_coefficient_mJ_per_K2_per_mol_of_atoms": 1.55, "density_g_per_cm3": 5.91, "volume_Å3_per_atom": 19.49, "magnetic_order": "none", "dimensions_of_bonding": 3, "is_polar": false, "nearest_neighbours_Å": {"Sc–Ag": 2.9, "Sc–Zn": 2.9}, "neighbours": {"Sc1": "5 Ag (1 at 2.90, 3 at 2.93 and 1 at 2.97 Å), 3 Zn at 2.92 Å and 6 Sc (3 at 3.38 and 3 at 3.39 Å)", "Sc2": "4 Ag (1 at 2.90 and 3 at 2.93 Å), 4 Zn at 2.94 Å and 6 Sc at 3.38 Å", "Sc3": "1 Zn at 2.90 Å, 7 Ag (3 at 2.94, 3 at 2.95 and 1 at 3.01 Å) and 6 Sc (3 at 3.39 and 3 at 3.42 Å)", "Ag1": "8 Sc (2 at 2.90 and 6 at 2.93 Å) and 6 Zn at 3.39 Å", "Ag2": "8 Sc (6 at 2.95 and 2 at 2.97 Å) and 6 Ag at 3.42 Å", "Ag3": "8 Sc at 2.90 to 3.01 Å, 3 Zn at 3.36 Å and 3 Ag at 3.42 Å", "Zn": "8 Sc (1 at 2.90, 3 at 2.92 and 4 at 2.94 Å) and 6 Ag (3 at 3.36 and 3 at 3.39 Å)"}, "lowest_mixture_of_other_formulas": [{"formula": "Sc4Ag3Zn", "space_group": "P4/mmm", "share_of_atoms": 0.8, "formation_energy_eV_per_atom": -0.303, "structure_is_from": "Alexandria"}, {"formula": "Sc3AgZn2", "space_group": "P4/mmm", "share_of_atoms": 0.2, "formation_energy_eV_per_atom": -0.363, "structure_is_from": "Alexandria"}], "energy_above_that_mixture_meV_per_atom": 7}, "structure": {"cell": {"a": 4.794, "c": 11.751}, "sites": [["Sc", "2c", 0, 0, 0.2472], ["Sc", "2d", "1/3", "2/3", 0.0825], ["Sc", "2d", "1/3", "2/3", 0.5857], ["Ag", "1a", 0, 0, 0], ["Ag", "1b", 0, 0, 0.5], ["Ag", "2d", "1/3", "2/3", 0.3293], ["Zn", "2d", "1/3", "2/3", 0.8327]], "relaxed_in": "r²SCAN", "before_relaxation": {"source": "a calculated one from the Alexandria database", "space_group": "P-3m1", "cell": {"a": 4.823, "c": 11.813}, "sites": [["Sc", "2c", 0, 0, 0.2471], ["Sc", "2d", "1/3", "2/3", 0.0824], ["Sc", "2d", "1/3", "2/3", 0.5858], ["Ag", "1a", 0, 0, 0], ["Ag", "1b", 0, 0, 0.5], ["Ag", "2d", "1/3", "2/3", 0.329], ["Zn", "2d", "1/3", "2/3", 0.8329]]}}, "notes_on_the_results": {"notes": ["Another structure of this formula, one from Alexandria in space group P4/mmm, lies 7 meV per atom below the crystal. That structure has a formation energy of −0.315 eV per atom and 19.4 Å³ per atom, and is listed with 6 atoms in its primitive cell. On its own mesh of k-points, that structure's gap is zero in r²SCAN.", "No lower state came from starting with parallel or opposed spins."]}, "run_times": {"relaxation_and_ground_state": ["The learned potential PET-MAD, first guess at the structure, which DFT may not use (12 atoms): 19 s on 4 vCPUs (AMD EPYC).", "r²SCAN single point, 10 runs (12 atoms): from 9 s (144 k-points, light settings) to 46 s (144 k-points, spin-polarised, light settings) on 4 vCPUs (Intel Xeon), summing to 4.0 min.", "r²SCAN single point (12 atoms, 540 k-points): 17 s on 16 vCPUs (Intel Xeon).", "r²SCAN relaxation (12 atoms, 243 k-points, 4 steps): 7 s on 16 vCPUs (AMD EPYC).", "r²SCAN single point with band energies (12 atoms, 243 k-points, bands at 139 k-points): 9 s on 16 vCPUs (AMD EPYC).", "Together these used 26 vCPU-minutes."]}}